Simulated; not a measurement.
{"material": "amorphous SiO₂/largely crystalline HfO₂ with an oxide layer of 75% Sr and 25% Ca", "family": "dipole layers between amorphous silica and largely crystalline hafnia", "design": {"dopant": "Sr", "codopant": "Ca", "share": 25}, "added_cations_1e14_per_cm2": {"Ca": 1.81, "Sr": 5.44}, "method": "Learned potentials made this structure. NEP89 quenched the two films, and PET-MAD relaxed them, and then, with every mass set to 25 u, melted the middle of the stack at 5000 K, held it at 3200 K for 4.5 ps, cooled it to 1400 K in 9 ps and then to 100 K, and relaxed it. r²SCAN at 500 eV (PAW, Γ point, dipole correction) then relaxed it for up to 12 steps, towards 0.12 eV/Å. Atoms tagged 0 stayed where the potentials put them, and those tagged 2 moved as one body. The undoped stacks' and crystalline oxides' values were calculated beforehand in the DFT code, with the same PAW files. A threshold shift is the vacuum step of a blank, which is the same stack with a layer of HfO₂, less this stack's.", "check_against_measurements": "This method missed its check: for six elements, differences between mean shifts were 0.32 V off, where 0.25 was allowed and predicting no change gives 0.44. That supports a large change's direction, and not its size. The other quantities are unchecked. No measured shift was compared for Ca. Measured with Sr alone, in other stacks: the most negative of five caps of unknown dose (Kirsch et al., Applied Physics Letters, 2008), whose shifts were 0.25 to 0.6 V in size (Sivasubramani et al., VLSI Symposium 2007).", "limits": "There is no silicon channel, gate metal or fixed charge, and the layer was put at the interface by hand. The potentials have no explicit long-range electrostatics. PET-MAD's energies favour large dipoles more than r²SCAN's do, so it probably exaggerates differences between layers. The slab's free faces can set its gap. The melt's height is fixed by an assumed volume for each oxide, which the added thickness mostly repeats.", "note": "This is one small glass. Its step scatters from glass to glass by 0.6 to 1.2 V, depending on the layer, so only the mean of many is a prediction. A state's shares are as the DFT code divides it among the atoms, and another division would give other shares.", "zero_of_the_shifts": "The blank only adds HfO₂ to HfO₂, which should shift nothing, yet its vacuum step lies 0.26 ± 0.05 V from that of the stack with no layer, for an unknown cause. So the zero of these shifts is unsure by about that much, and those from the blank were mostly more negative than the measured ones.", "threshold_shift_of_all_cells_V": {"mean": -1.085, "standard_error": 0.088, "cells": 127, "mean_from_the_stack_with_no_layer": -0.816}, "r2SCAN": {"vacuum_step_hafnia_less_silica_eV": -0.825, "slab_gap_eV": 4.181, "highest_filled_state_shares": {"Si": 0.02, "O": 0.94, "Hf": 0.01, "Sr": 0.03, "Ca": 0.0}, "lowest_empty_state_shares": {"Si": 0.01, "O": 0.42, "Hf": 0.54, "Sr": 0.02, "Ca": 0.0}, "threshold_shift_V": -1.267, "largest_force_left_eV_per_angstrom": 0.098, "dopants": {"Ca": {"effective_coordination_number": 5.09, "oxygen_bond_angstrom": 2.386, "share_of_its_oxygens_on_Si": 0.82, "share_of_its_oxygens_on_Hf": 0.27}, "Sr": {"effective_coordination_number": 5.2, "oxygen_bond_angstrom": 2.55, "share_of_its_oxygens_on_Si": 0.42, "share_of_its_oxygens_on_Hf": 0.71}}, "Si_O_Si_bridges": 42, "oxygens_on_one_Si": 12, "O_O_bonds": 0}, "structure_from_the_learned_potentials": {"cell_angstrom": [10.5, 10.5, 29.0], "elements": "Si O Si Si Si O O O O Si O O Si O O O O O Si O O Si O O Si Si O Si O Si O O O O Si O O Si O Si O O O Si Si O Si Si Si O Si O O O Si O O O O O O O O Si O O O O O Si O O O Hf Hf Hf Hf Hf Hf O Hf O Hf O O O O O Hf Hf O O O O Hf O O O Hf O O O O O Hf O O O O Hf Hf Hf Hf O O O O O O O O Hf O Hf O O O Hf O O O O Hf O O O O Hf O Hf O O Hf O Sr O Ca O Sr Ca Sr Sr O O O O O Sr O Sr", "tags": "1111011000111011111000110010011000100100011110010011110001100100001101111212212111112121222112222111121212112122121122111121122111221122222212221111111111111111", "positions_angstrom": [[7.789, 8.95, 13.56], [6.275, 9.164, 14.143], [6.612, 6.948, 11.934], [2.691, 7.92, 9.351], [8.864, 7.868, 6.391], [8.088, 9.719, 12.155], [1.964, 7.653, 10.792], [5.533, 2.681, 6.728], [7.373, 4.471, 6.088], [2.384, 2.802, 8.944], [0.341, 6.049, 17.784], [10.12, 0.836, 12.192], [5.303, 4.508, 11.601], [10.433, 10.126, 8.619], [4.955, 1.393, 13.141], [8.682, 0.879, 9.903], [9.738, 7.764, 10.225], [3.224, 1.595, 9.748], [8.303, 7.354, 9.511], [9.747, 3.645, 5.439], [7.304, 3.575, 8.532], [9.928, 2.061, 5.82], [6.697, 5.222, 12.155], [8.338, 7.235, 16.253], [4.35, 5.27, 8.848], [6.373, 3.944, 7.239], [3.417, 9.384, 9.475], [0.784, 9.171, 7.607], [3.167, 4.187, 8.729], [0.414, 7.135, 11.196], [0.51, 3.522, 12.478], [6.188, 0.344, 5.71], [8.029, 0.079, 7.555], [1.421, 7.861, 8.293], [0.252, 3.959, 10.986], [2.064, 2.247, 7.48], [4.922, 0.519, 8.062], [5.834, 1.472, 11.821], [10.311, 8.581, 6.47], [8.949, 4.845, 6.221], [3.718, 6.763, 8.928], [0.425, 7.464, 12.765], [7.755, 7.37, 13.071], [8.588, 4.38, 9.079], [4.238, 0.293, 9.493], [1.906, 10.106, 6.924], [2.13, 1.106, 6.347], [8.711, 0.618, 11.54], [5.07, 1.144, 6.562], [5.334, 5.141, 7.58], [5.229, 8.198, 14.989], [5.097, 7.254, 12.209], [5.328, 0.39, 10.687], [8.139, 5.77, 9.673], [7.746, 10.481, 5.949], [3.649, 1.097, 5.764], [9.071, 6.394, 5.716], [5.21, 5.187, 10.158], [5.509, 2.944, 11.182], [9.815, 1.931, 7.448], [0.899, 1.515, 5.349], [3.71, 8.186, 14.5], [9.45, 4.824, 7.778], [9.256, 0.728, 8.387], [8.181, 7.773, 7.876], [7.981, 8.925, 5.509], [3.988, 4.533, 12.511], [9.317, 3.601, 10.292], [8.751, 1.072, 5.232], [7.092, 6.178, 16.24], [7.078, 7.719, 10.52], [1.285, 3.096, 10.057], [3.176, 8.832, 18.043], [6.957, 9.201, 23.339], [4.934, 7.854, 18.14], [8.707, 6.617, 22.24], [5.204, 1.365, 22.237], [3.564, 5.247, 19.638], [5.204, 6.614, 22.241], [3.486, 6.343, 17.934], [6.995, 5.442, 19.614], [5.084, 1.181, 20.122], [4.975, 2.458, 18.348], [0.325, 3.399, 18.948], [1.703, 10.496, 23.708], [8.69, 6.478, 20.175], [10.46, 5.208, 21.761], [1.706, 6.225, 20.021], [10.456, 9.204, 23.34], [1.704, 6.615, 22.244], [10.452, 10.458, 21.756], [1.726, 1.118, 20.062], [3.108, 3.594, 18.657], [3.453, 10.453, 21.753], [10.456, 3.952, 23.342], [6.956, 2.478, 21.95], [1.703, 2.802, 23.765], [5.437, 4.117, 19.439], [9.165, 8.926, 16.824], [1.888, 2.751, 16.289], [7.747, 9.615, 18.008], [8.707, 8.053, 23.767], [0.139, 0.749, 17.842], [5.204, 10.494, 23.71], [6.92, 0.143, 19.505], [10.456, 7.734, 21.949], [8.413, 4.35, 18.878], [10.073, 8.615, 18.679], [8.703, 10.494, 23.714], [3.398, 10.216, 19.616], [8.706, 1.366, 22.239], [3.456, 9.201, 23.338], [0.024, 10.336, 19.651], [1.705, 8.055, 23.768], [6.788, 1.631, 18.213], [5.292, 9.251, 19.503], [6.957, 10.451, 21.754], [3.454, 7.728, 21.952], [4.956, 2.797, 16.42], [1.672, 9.08, 19.908], [6.462, 6.343, 17.77], [0.998, 3.054, 14.489], [10.455, 2.486, 21.947], [1.653, 2.182, 18.157], [5.821, 6.647, 15.264], [6.956, 7.728, 21.95], [8.702, 5.244, 23.711], [1.417, 7.751, 18.25], [8.75, 0.84, 20.119], [0.621, 8.368, 16.36], [5.205, 2.802, 23.764], [3.452, 5.201, 21.758], [10.242, 5.206, 19.467], [2.064, 1.429, 13.884], [6.953, 5.202, 21.756], [3.454, 2.479, 21.95], [5.203, 5.243, 23.714], [3.454, 3.95, 23.341], [8.707, 2.802, 23.767], [1.702, 1.367, 22.236], [3.456, 1.005, 18.025], [5.206, 8.053, 23.764], [6.956, 3.95, 23.339], [1.705, 5.245, 23.72], [7.779, 3.505, 13.781], [0.498, 5.547, 10.818], [3.089, 6.668, 12.91], [1.779, 4.923, 14.547], [4.034, 0.796, 15.367], [3.014, 2.408, 12.132], [10.412, 6.27, 15.2], [3.617, 4.718, 16.055], [5.347, 8.86, 16.477], [9.658, 2.956, 15.073], [7.454, 1.605, 12.072], [7.626, 4.759, 15.8], [5.148, 6.584, 20.068], [0.648, 9.851, 13.716], [8.89, 9.365, 14.704], [8.831, 2.616, 17.381]]}, "structure_after_r2SCAN": {"cell_angstrom": [10.5, 10.5, 29.0], "elements": "Si O Si Si Si O O O O Si O O Si O O O O O Si O O Si O O Si Si O Si O Si O O O O Si O O Si O Si O O O Si Si O Si Si Si O Si O O O Si O O O O O O O O Si O O O O O Si O O O Hf Hf Hf Hf Hf Hf O Hf O Hf O O O O O Hf Hf O O O O Hf O O O Hf O O O O O Hf O O O O Hf Hf Hf Hf O O O O O O O O Hf O Hf O O O Hf O O O O Hf O O O O Hf O Hf O O Hf O Sr O Ca O Sr Ca Sr Sr O O O O O Sr O Sr", "tags": "1111011000111011111000110010011000100100011110010011110001100100001101111212212111112121222112222111121212112122121122111121122111221122222212221111111111111111", "positions_angstrom": [[7.67, 9.14, 13.31], [6.118, 9.402, 13.739], [6.517, 6.986, 11.914], [2.694, 7.928, 9.338], [8.864, 7.868, 6.391], [8.075, 9.791, 11.887], [1.919, 7.685, 10.757], [5.533, 2.681, 6.728], [7.373, 4.471, 6.088], [2.384, 2.802, 8.944], [0.077, 6.586, 17.478], [10.055, 0.99, 12.201], [5.236, 4.567, 11.611], [10.433, 10.126, 8.619], [4.941, 1.577, 13.216], [8.685, 1.013, 9.864], [9.674, 7.809, 10.155], [3.182, 1.6, 9.765], [8.233, 7.37, 9.495], [9.747, 3.645, 5.439], [7.304, 3.575, 8.532], [9.928, 2.061, 5.82], [6.602, 5.282, 12.214], [8.017, 7.672, 16.059], [4.35, 5.27, 8.848], [6.373, 3.944, 7.239], [3.412, 9.396, 9.466], [0.784, 9.171, 7.607], [3.167, 4.187, 8.729], [0.341, 7.198, 11.12], [0.751, 3.531, 12.278], [6.188, 0.344, 5.71], [8.029, 0.079, 7.555], [1.421, 7.861, 8.293], [0.249, 4.011, 10.874], [2.064, 2.247, 7.48], [4.922, 0.519, 8.062], [5.769, 1.546, 11.846], [10.311, 8.581, 6.47], [8.949, 4.845, 6.221], [3.718, 6.763, 8.928], [0.3, 7.572, 12.67], [7.67, 7.509, 13.011], [8.567, 4.403, 9.08], [4.22, 0.313, 9.5], [1.906, 10.106, 6.924], [2.13, 1.106, 6.347], [8.673, 0.773, 11.498], [5.07, 1.144, 6.562], [5.334, 5.141, 7.58], [4.997, 8.542, 14.59], [4.997, 7.311, 12.167], [5.253, 0.432, 10.745], [8.085, 5.787, 9.655], [7.746, 10.481, 5.949], [3.649, 1.097, 5.764], [9.071, 6.394, 5.716], [5.204, 5.222, 10.16], [5.414, 3.0, 11.182], [9.815, 1.931, 7.448], [0.899, 1.515, 5.349], [3.46, 8.571, 14.136], [9.45, 4.824, 7.778], [9.256, 0.728, 8.387], [8.181, 7.773, 7.876], [7.981, 8.925, 5.509], [3.921, 4.615, 12.526], [9.268, 3.656, 10.32], [8.751, 1.072, 5.232], [6.779, 6.614, 16.024], [6.984, 7.717, 10.48], [1.151, 3.143, 9.846], [2.929, 9.497, 17.633], [6.66, 9.804, 23.04], [4.633, 8.43, 17.797], [8.41, 7.22, 21.941], [4.908, 1.968, 21.938], [3.272, 5.862, 19.357], [4.908, 7.218, 21.942], [3.134, 6.971, 17.645], [6.706, 6.026, 19.339], [4.831, 1.777, 19.82], [4.73, 3.066, 18.069], [0.065, 4.011, 18.771], [1.407, 11.099, 23.409], [8.377, 7.105, 19.87], [10.163, 5.811, 21.461], [1.411, 6.816, 19.735], [10.159, 9.807, 23.04], [1.408, 7.218, 21.945], [10.156, 11.061, 21.456], [1.453, 1.669, 19.811], [2.856, 4.224, 18.316], [3.157, 11.056, 21.454], [10.159, 4.555, 23.042], [6.66, 3.081, 21.65], [1.406, 3.405, 23.466], [5.143, 4.702, 19.195], [8.89, 9.345, 16.558], [1.524, 3.252, 16.124], [7.513, 10.188, 17.699], [8.41, 8.656, 23.468], [-0.08, 1.32, 17.631], [4.908, 11.097, 23.411], [6.66, 0.719, 19.194], [10.16, 8.337, 21.65], [8.129, 4.924, 18.649], [9.831, 9.124, 18.394], [8.407, 11.097, 23.415], [3.147, 10.794, 19.326], [8.41, 1.969, 21.94], [3.159, 9.804, 23.039], [-0.246, 10.847, 19.368], [1.409, 8.658, 23.469], [6.518, 2.19, 17.886], [5.026, 9.84, 19.141], [6.661, 11.054, 21.455], [3.158, 8.331, 21.653], [4.751, 3.338, 16.1], [1.451, 9.637, 19.561], [6.098, 6.859, 17.506], [0.657, 3.279, 14.316], [10.158, 3.089, 21.647], [1.381, 2.776, 18.003], [5.537, 7.001, 14.992], [6.66, 8.331, 21.651], [8.406, 5.847, 23.412], [1.196, 8.303, 17.892], [8.48, 1.422, 19.797], [0.377, 8.876, 16.055], [4.909, 3.405, 23.464], [3.155, 5.804, 21.459], [9.953, 5.834, 19.194], [1.884, 1.631, 13.949], [6.656, 5.805, 21.456], [3.158, 3.082, 21.651], [4.907, 5.846, 23.414], [3.158, 4.553, 23.042], [8.41, 3.406, 23.468], [1.406, 1.97, 21.937], [3.207, 1.635, 17.795], [4.909, 8.656, 23.465], [6.659, 4.553, 23.04], [1.409, 5.848, 23.421], [6.863, 3.45, 14.23], [0.449, 5.611, 10.752], [2.92, 6.765, 12.788], [1.366, 5.194, 14.302], [3.752, 1.04, 15.392], [2.91, 2.502, 12.19], [9.908, 6.472, 14.86], [3.136, 5.144, 15.867], [5.108, 9.288, 16.059], [9.28, 3.301, 14.821], [7.38, 1.671, 12.085], [7.394, 5.192, 15.719], [4.832, 7.193, 19.761], [0.661, 9.948, 13.667], [8.692, 9.677, 14.464], [8.653, 3.12, 17.259]]}, "run_times": ["melt and quench of 2 cells with the learned potential PET-MAD, 64 runs (160 atoms): 2,532 to 5,174 s each on 4 vCPUs (AMD EPYC, Intel Xeon).", "r²SCAN relaxation, 127 runs (160 atoms): 103 to 1,049 s each on 16 vCPUs (AMD EPYC, Intel Xeon).", "HSE06 single point, 4 runs (160 atoms): 415 to 643 s each on 16 vCPUs (AMD EPYC)."]}